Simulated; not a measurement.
{"material": "Hf(0001) on Al₂O₃(100) (β-gallia structure)", "family": "metal films on ceramics with which they would react", "design": {"metal": "Hf(0001)", "substrate": "theta-Al2O3(100)"}, "interface": "Hf(0001) on Al₂O₃(100) (β-gallia structure)", "metal_structure": "hcp", "model": "A clean film on a clean face, at 0 K. It is strained to a common cell with at least six of its atoms to a layer, and never to a smaller one or a multiple of that, even where the two lattices match, so it usually meets the face at many different sites. The work of adhesion is the work to part them, or twice the metal's surface energy if that is less. The contact angle follows from it by the Young–Dupré equation.", "method": "r²SCAN+rVV10 with PAW at 450 eV, in the DFT code. The learned potential PET-MAD searched for the face's reconstruction and the film's placing, and DFT relaxed the lowest that it found, with the ceramic's lower half held and the film's outer layers rigid. There is no dipole correction. Each material's crystal and surface energy, and an insulator's band edges, were calculated once beforehand, and aren't among this design's timed runs.", "check_against_measurements": {"summary": "This method failed its check. On 45 pairs that would react, changes in the work of adhesion were 1.3 J/m² from those of liquid drops, mostly read at second hand, where 0.45 was allowed and predicting none gives 0.94. Under half of the large changes had the right sign. The drops' works were divided by 0.78, for temperature. A real drop lies on the products of its reaction, while this film lies on the unreacted crystal. The angle was not scored, and the height and any barrier are unchecked.", "properties": {}}, "known_limit": "The work to part is the strained film's, while the metal's surface energy is the unstrained one. The contact angle, the cap on the work of adhesion and any interface energy therefore mix the two, and may be biased where the strain changes the film's area by over 5%, as it does in this cell. The size of that bias wasn't calculated.", "work_of_adhesion_J_per_m2": 1.34, "work_to_part_J_per_m2": 1.34, "work_to_part_before_sides_relax_J_per_m2": 2.07, "work_to_part_by_PET_MAD_J_per_m2": 1.05, "given_back_as_sides_relax_J_per_m2": {"film": 0.17, "ceramic": 0.55}, "contact_angle_degrees": 112, "metal_surface_energy_J_per_m2": 2.17, "ceramic_surface_energy_mean_of_both_faces_J_per_m2": 1.01, "first_layer_above_highest_ceramic_atom_angstrom": 2.29, "first_layer_to_nearest_ceramic_atom": {"Hf–O": {"least_angstrom": 2.24, "mean_angstrom": 2.44, "film_atoms": 7, "film_atoms_near_the_least": 6, "near_means_within_angstrom": 0.35}, "Hf–Al": {"least_angstrom": 2.91, "mean_angstrom": 3.09, "film_atoms": 7, "film_atoms_near_the_least": 6, "near_means_within_angstrom": 0.35}}, "in_the_top_angstrom_of_a_cell_of_the_bare_face": "2 O and 2 Al", "area_angstrom2": 65.2, "film_principal_strains": [0.0528, 0.0065], "angle_as_laid_between_film_shortest_in_plane_bond_and_face_shortest_repeat_degrees": 28.9, "k_mesh": [5, 2, 1], "electron_barrier_with_HSE06_edges_eV": 1.67, "ceramic_HSE06_gap_on_its_mesh_eV": 6.62, "barrier_range_over_the_middle_atoms_eV": 0.29, "barrier_definition": "The bulk's HSE06 conduction edge, lined up on the electrostatic potential at the slab's middle atoms, less the slab's r²SCAN+rVV10 Fermi level. The range is the span of those atoms' line-ups. That span is between single sites of a thin, relaxed slab, and isn't the mean's error. In 173 test designs the innermost atoms alone moved the mean by at most about 0.25 eV.", "bulk_HSE06_and_r2SCAN_edges_seconds_on_16_CPUs": 48, "crystals": ["Al₂O₃ is indexed in C2/m, with a = 11.780 Å, b = 2.905 Å, c = 5.611 Å, β = 104.1°, as DFT relaxed it. It started from the Crystallography Open Database's entry 1200005, which PET-MAD relaxed first."], "structure_relaxed_by_PET_MAD": {"cell_angstrom": [[-5.81, 0.0, 0.0], [-2.905, -11.223, 0.0], [0.0, 0.0, 30.533]], "elements": ["O", "O", "O", "O", "O", "O", "O", "O", "Al", "Al", "Al", "Al", "Al", "Al", "Al", "Al", "O", "O", "O", "O", "O", "O", "O", "O", "Al", "Al", "Al", "Al", "Al", "Al", "Al", "Al", "O", "O", "O", "O", "O", "O", "O", "O", "O", "O", "O", "O", "O", "O", "O", "O", "Al", "Al", "Al", "Al", "Al", "Al", "Al", "Al", "O", "O", "O", "O", "O", "O", "O", "O", "Al", "Al", "Al", "Al", "Al", "Al", "Al", "Al", "O", "O", "O", "O", "O", "O", "O", "O", "Hf", "Hf", "Hf", "Hf", "Hf", "Hf", "Hf", "Hf", "Hf", "Hf", "Hf", "Hf", "Hf", "Hf", "Hf", "Hf", "Hf", "Hf", "Hf", "Hf", "Hf", "Hf", "Hf", "Hf", "Hf", "Hf", "Hf", "Hf"], "positions_angstrom": [[-5.81, -2.925, 5.5], [-2.905, -2.925, 5.5], [-5.81, -8.537, 5.5], [-2.905, -8.537, 5.5], [-5.81, -5.373, 5.529], [-2.905, -5.373, 5.529], [-5.81, -10.984, 5.529], [-2.905, -10.984, 5.529], [-4.357, -4.144, 5.748], [-1.452, -4.144, 5.748], [-4.357, -9.756, 5.748], [-7.262, -9.756, 5.748], [-5.81, -1.35, 6.349], [-2.905, -1.35, 6.349], [-5.81, -6.962, 6.349], [-2.905, -6.962, 6.349], [-4.357, -1.371, 7.364], [-1.453, -1.371, 7.364], [-4.357, -6.982, 7.364], [-7.262, -6.982, 7.364], [-4.357, -4.115, 7.562], [-1.453, -4.115, 7.562], [-4.357, -9.726, 7.562], [-7.262, -9.726, 7.562], [-5.81, -4.153, 8.522], [-2.905, -4.153, 8.522], [-5.81, -9.764, 8.522], [-2.905, -9.764, 8.522], [-4.357, -1.273, 9.262], [-1.452, -1.273, 9.262], [-4.357, -6.885, 9.262], [-7.262, -6.885, 9.262], [-5.81, -0.096, 9.298], [-2.905, -0.096, 9.298], [-5.81, -5.707, 9.298], [-2.905, -5.707, 9.298], [-5.81, -2.629, 9.436], [-2.905, -2.629, 9.436], [-5.81, -8.24, 9.436], [-2.905, -8.24, 9.436], [-4.356, -1.452, 11.213], [-1.452, -1.452, 11.233], [-4.356, -7.061, 11.225], [-7.262, -7.054, 11.225], [-4.356, -3.988, 11.354], [-1.452, -3.978, 11.372], [-4.357, -9.586, 11.377], [-7.261, -9.594, 11.329], [-5.803, -2.803, 11.341], [-2.91, -2.803, 11.341], [-5.815, -8.408, 11.337], [-2.899, -8.409, 11.336], [-4.355, -5.54, 12.168], [-1.45, -5.534, 12.175], [-4.357, -11.15, 12.166], [-7.258, -11.146, 12.139], [-5.804, -5.567, 13.183], [-2.907, -5.57, 13.184], [-5.823, -11.178, 13.162], [-2.889, -11.178, 13.155], [-5.787, -2.695, 13.239], [-2.925, -2.695, 13.241], [-5.828, -8.303, 13.228], [-2.884, -8.304, 13.228], [-4.356, -2.769, 14.232], [-1.451, -2.688, 14.162], [-4.356, -8.42, 14.144], [-7.26, -8.254, 14.217], [-5.814, -5.517, 15.111], [-2.897, -5.526, 15.113], [-5.807, -11.153, 15.077], [-2.902, -11.152, 15.059], [-4.356, -4.315, 15.135], [-1.452, -4.174, 15.114], [-4.355, -9.926, 15.074], [-7.263, -9.776, 15.14], [-4.356, -1.241, 15.165], [-1.444, -1.214, 15.152], [-4.351, -6.974, 15.169], [-7.253, -6.74, 15.167], [-4.343, -4.56, 17.624], [-1.482, -3.142, 17.431], [-4.364, -1.3, 17.455], [-4.327, -7.542, 17.332], [-7.24, -6.266, 17.66], [-4.332, -11.032, 17.654], [-7.317, -9.57, 17.398], [-5.372, -6.206, 20.018], [-2.479, -4.596, 20.0], [-5.484, -2.951, 19.918], [-5.446, -9.331, 19.898], [-2.562, -7.88, 19.923], [-2.526, -1.472, 19.936], [-8.263, -11.016, 20.011], [-4.367, -4.603, 22.519], [-1.462, -2.999, 22.519], [-4.367, -1.396, 22.519], [-4.367, -7.809, 22.519], [-7.271, -6.206, 22.519], [-4.367, -11.016, 22.519], [-7.271, -9.412, 22.519], [-5.335, -6.206, 25.033], [-2.43, -4.603, 25.033], [-5.335, -2.999, 25.033], [-5.335, -9.412, 25.033], [-2.43, -7.809, 25.033], [-2.43, -1.396, 25.033], [-8.24, -11.016, 25.033]]}, "structure_relaxed_by_DFT": {"cell_angstrom": [[-5.81, 0.0, 0.0], [-2.905, -11.223, 0.0], [0.0, 0.0, 30.533]], "elements": ["O", "O", "O", "O", "O", "O", "O", "O", "Al", "Al", "Al", "Al", "Al", "Al", "Al", "Al", "O", "O", "O", "O", "O", "O", "O", "O", "Al", "Al", "Al", "Al", "Al", "Al", "Al", "Al", "O", "O", "O", "O", "O", "O", "O", "O", "O", "O", "O", "O", "O", "O", "O", "O", "Al", "Al", "Al", "Al", "Al", "Al", "Al", "Al", "O", "O", "O", "O", "O", "O", "O", "O", "Al", "Al", "Al", "Al", "Al", "Al", "Al", "Al", "O", "O", "O", "O", "O", "O", "O", "O", "Hf", "Hf", "Hf", "Hf", "Hf", "Hf", "Hf", "Hf", "Hf", "Hf", "Hf", "Hf", "Hf", "Hf", "Hf", "Hf", "Hf", "Hf", "Hf", "Hf", "Hf", "Hf", "Hf", "Hf", "Hf", "Hf", "Hf", "Hf"], "positions_angstrom": [[-5.81, -2.925, 5.5], [-2.905, -2.925, 5.5], [-5.81, -8.537, 5.5], [-2.905, -8.537, 5.5], [-5.81, -5.373, 5.529], [-2.905, -5.373, 5.529], [-5.81, -10.984, 5.529], [-2.905, -10.984, 5.529], [-4.357, -4.144, 5.748], [-1.452, -4.144, 5.748], [-4.357, -9.756, 5.748], [-7.262, -9.756, 5.748], [-5.81, -1.35, 6.349], [-2.905, -1.35, 6.349], [-5.81, -6.962, 6.349], [-2.905, -6.962, 6.349], [-4.357, -1.371, 7.364], [-1.453, -1.371, 7.364], [-4.357, -6.982, 7.364], [-7.262, -6.982, 7.364], [-4.357, -4.115, 7.562], [-1.453, -4.115, 7.562], [-4.357, -9.726, 7.562], [-7.262, -9.726, 7.562], [-5.81, -4.153, 8.522], [-2.905, -4.153, 8.522], [-5.81, -9.764, 8.522], [-2.905, -9.764, 8.522], [-4.357, -1.273, 9.262], [-1.452, -1.273, 9.262], [-4.357, -6.885, 9.262], [-7.262, -6.885, 9.262], [-5.81, -0.096, 9.298], [-2.905, -0.096, 9.298], [-5.81, -5.707, 9.298], [-2.905, -5.707, 9.298], [-5.81, -2.629, 9.436], [-2.905, -2.629, 9.436], [-5.81, -8.24, 9.436], [-2.905, -8.24, 9.436], [-4.357, -1.449, 11.195], [-1.451, -1.449, 11.205], [-4.359, -7.056, 11.206], [-7.263, -7.053, 11.204], [-4.36, -4.0, 11.323], [-1.455, -3.992, 11.33], [-4.355, -9.597, 11.332], [-7.26, -9.607, 11.304], [-5.806, -2.813, 11.348], [-2.912, -2.813, 11.347], [-5.814, -8.418, 11.345], [-2.898, -8.418, 11.346], [-4.365, -5.54, 12.176], [-1.46, -5.534, 12.174], [-4.353, -11.148, 12.154], [-7.257, -11.148, 12.149], [-5.819, -5.558, 13.175], [-2.912, -5.563, 13.174], [-5.807, -11.176, 13.149], [-2.897, -11.177, 13.148], [-5.795, -2.696, 13.202], [-2.921, -2.693, 13.197], [-5.823, -8.309, 13.195], [-2.887, -8.31, 13.197], [-4.355, -2.769, 14.197], [-1.455, -2.663, 14.134], [-4.356, -8.42, 14.127], [-7.259, -8.265, 14.191], [-5.822, -5.514, 15.084], [-2.923, -5.545, 15.085], [-5.816, -11.146, 15.044], [-2.877, -11.147, 15.039], [-4.365, -4.313, 15.074], [-1.471, -4.125, 15.123], [-4.349, -9.904, 15.082], [-7.254, -9.8, 15.074], [-4.351, -1.239, 15.098], [-1.448, -1.219, 15.157], [-4.365, -6.965, 15.132], [-7.269, -6.746, 15.116], [-4.338, -4.61, 17.591], [-1.54, -3.196, 17.286], [-4.332, -1.312, 17.42], [-4.405, -7.596, 17.283], [-7.21, -6.287, 17.607], [-4.314, -11.06, 17.567], [-7.256, -9.628, 17.388], [-5.303, -6.265, 19.927], [-2.413, -4.595, 19.902], [-5.499, -2.968, 19.801], [-5.425, -9.356, 19.806], [-2.57, -7.933, 19.807], [-2.502, -1.52, 19.828], [-8.205, -11.05, 19.918], [-4.335, -4.636, 22.386], [-1.43, -3.032, 22.386], [-4.335, -1.429, 22.386], [-4.335, -7.842, 22.386], [-7.24, -6.239, 22.386], [-4.335, -11.049, 22.386], [-7.24, -9.445, 22.386], [-5.303, -6.239, 24.9], [-2.398, -4.636, 24.9], [-5.303, -3.032, 24.9], [-5.303, -9.445, 24.9], [-2.398, -7.842, 24.9], [-2.398, -1.429, 24.9], [-8.208, -11.049, 24.9]]}, "notes_on_the_results": {"warnings": ["By PET-MAD's energies of known phases, these two would react, by 0.29 eV an atom. This is their contact before any new phase has grown."]}, "run_times": ["search of a film's placings with PET-MAD (108 atoms): 65 s on 16 vCPUs (AMD EPYC).", "r²SCAN+rVV10 relaxation of a slab, 5 runs (28 to 108 atoms): 40 to 470 s each on 16 vCPUs (Intel Xeon).", "r²SCAN+rVV10 levels of a slab (108 atoms): 131 s on 16 vCPUs (Intel Xeon)."]}